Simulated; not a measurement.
{"formula": "MnScF7", "space_group": "P2_1", "property": "dielectric response", "method": {"name": "r²SCAN+U (U = 1.7 eV on Mn) finite displacements for the vibrations and the Born charges, by forces and Berry phases, and HSE06 perturbation theory for the electronic permittivity, at 0 K, in its magnetic order", "program": "dft", "known_error": "In our tests of this method on magnetic insulators in which HSE06 gave a value, most of them with a U, the electronic permittivity was typically 5% from the measured one (12 crystals, whose mean errors reached 10%), and the static one typically 7% (15, many measured at room temperature, whose mean errors reached 21%)."}, "notes": ["Perturbation theory here doesn't take r²SCAN with spin, so the electronic permittivity is HSE06's, on the same structure.", "The indices and the reflectance, at normal incidence, hold well below the gap and above the vibrations, and the polarisability is by Clausius and Mossotti's relation. A single permittivity is a mean over directions, and the single index and the reflectance follow from the mean electronic permittivity. The principal indices are listed lowest first, and the birefringence is their spread.", "Tensors have x along a and y in the plane of a and b, and a Born tensor is that of the atom at its site's listed position, with a row for each direction of the field. An element's sites are numbered in the structure's order.", "The listed frequencies are harmonic, at Γ and transverse, with each degenerate set given once. Stability away from Γ wasn't calculated.", "The static permittivity is for a cell that keeps its shape, so it leaves out any part from a piezoelectric strain.", "The remaining notes are on the crystal's structure and ground state.", "In our tests on five chlorides and bromides, the gap in r²SCAN with a U was up to 1.5 eV too narrow. We have tested no fluoride, whose gap may be several eV too narrow.", "r²SCAN+U can choose the wrong magnetic order, or give one to a crystal that really has none."], "values": {"static_permittivity": 9.71, "electronic_permittivity": 2.65, "ionic_permittivity": 7.06, "refractive_index": 1.63, "principal_refractive_indices": [1.611, 1.635, 1.64], "birefringence": 0.029, "reflectance_below_the_gap": 0.057, "electronic_polarisability_Å3_per_formula_unit": 9.14, "static_permittivity_tensor": [[9.55, 0, -0.99], [0, 9.98, 0], [-0.99, 0, 9.61]], "electronic_permittivity_tensor": [[2.6, 0, 0], [0, 2.67, 0], [0, 0, 2.69]], "born_charges_e": [{"site": "Mn", "mean": 4.03, "tensor": [[4.04, 0.22, 0.04], [-0.23, 4.07, -0.02], [-0.02, 0.01, 3.98]]}, {"site": "Sc", "mean": 4.47, "tensor": [[4.27, 0.33, -0.06], [-0.39, 4.68, -0.1], [0.05, 0.06, 4.45]]}, {"site": "F1", "mean": -0.88, "tensor": [[-0.52, -0.01, 0.16], [0.01, -0.45, -0.02], [0.18, -0.06, -1.68]]}, {"site": "F2", "mean": -1.27, "tensor": [[-1.57, 1.03, -0.21], [1.12, -1.65, 0.2], [-0.13, 0.16, -0.58]]}, {"site": "F3", "mean": -1.29, "tensor": [[-1.77, -1.09, -0.21], [-1.09, -1.53, -0.18], [-0.16, -0.17, -0.56]]}, {"site": "F4", "mean": -1.36, "tensor": [[-0.61, -0.05, 0.09], [0.04, -0.58, -0.06], [0.06, -0.02, -2.89]]}, {"site": "F5", "mean": -1.2, "tensor": [[-1.43, -0.96, 0.16], [-1.04, -1.63, 0.14], [0.07, 0.06, -0.53]]}, {"site": "F6", "mean": -1.2, "tensor": [[-1.64, 0.99, 0.15], [1.02, -1.43, -0.14], [0.03, -0.04, -0.52]]}, {"site": "F7", "mean": -1.31, "tensor": [[-0.77, -0.14, -0.14], [-0.12, -1.48, -0.83], [-0.07, -0.83, -1.68]]}], "infrared_active_frequencies_cm-1": [65, 97, 98, 103, 108, 123, 136, 145, 159, 175, 183, 202, 205, 217, 220, 228, 231, 232, 252, 253, 259, 264, 270, 288, 289, 297, 307, 312, 322, 323, 331, 349, 356, 364, 371, 379, 386, 436, 488, 493, 511, 513, 560, 565, 583, 585, 598, 641, 661, 684, 708], "permittivity_that_each_adds": [0.01, 0.32, 0.01, 0.0, 0.02, 0.03, 0.0, 0.37, 0.06, 0.0, 0.0, 0.52, 0.15, 0.53, 1.01, 0.15, 0.35, 0.57, 0.05, 0.27, 0.6, 0.07, 0.13, 0.04, 0.04, 0.0, 0.02, 0.03, 0.01, 0.0, 0.03, 0.0, 0.03, 0.0, 0.01, 0.07, 0.01, 0.23, 0.01, 0.36, 0.0, 0.0, 0.39, 0.04, 0.31, 0.02, 0.06, 0.05, 0.0, 0.08, 0.0], "other_optical_frequencies_cm-1": [], "highest_polar_longitudinal_frequency_cm-1": 768}, "structure": {"cell": {"a": 5.523, "b": 5.192, "c": 7.9, "beta": 107.87}, "sites": [["Mn", "2a", 0.1562, 0, 0.2721], ["Sc", "2a", 0.3765, 0.0069, 0.7981], ["F", "2a", 0.0812, 0.9878, 0.0411], ["F", "2a", 0.036, 0.214, 0.731], ["F", "2a", 0.1217, 0.6986, 0.7435], ["F", "2a", 0.2297, 0.001, 0.5146], ["F", "2a", 0.3514, 0.2863, 0.2848], ["F", "2a", 0.432, 0.7968, 0.2992], ["F", "2a", 0.4687, 0.2759, 0.9921]], "relaxed_in": "r²SCAN+U (U = 1.7 eV on Mn)", "starting_structure": "a guess, made by putting other elements into another crystal's structure, and relaxing or resizing it with learned potentials"}, "ground_state": {"method": "r²SCAN+U", "program": "dft", "energy_above_hull_meV_per_atom": 0, "magnetic_order": "antiferromagnetic"}, "notes_on_the_results": {"notes": ["Of the 7.06 that the ions add to the mean permittivity, 1.01 comes from the vibration at 220 cm⁻¹ (kinetic energy 59% F and 39% Sc), 0.60 from that at 259 cm⁻¹ (73% F and 25% Sc) and 0.57 from that at 232 cm⁻¹ (70% F and 27% Sc). The lowest vibration that adds 0.1 or more is at 97 cm⁻¹ (93% F), and adds 0.32. The polar vibrations' mean frequency, weighted by what each adds and taken over inverse squares, is 215 cm⁻¹.", "The lowest optical vibration's kinetic energy is 72% F, 14% Sc and 13% Mn, and the highest one's 66% F and 32% Mn.", "For comparison, the crystal was relaxed again and calculated wholly in PBEsol, with a U of 3.9 eV on Mn. Its volume there is 0.8% larger. Its gap on the k-mesh is then 2.40 eV. That gives a mean electronic permittivity of 3.04 and a static one of 11.0, with the lowest vibration at 60 cm⁻¹. That relaxation, and any run in PBEsol with phonons or Berry phases, count in this record's times, but not in its values."]}, "run_times": {"this_property": ["r²SCAN+U finite-difference Γ-point phonons with their ground state (36 atoms, 24 k-points, spin-polarised): 19 min on 16 vCPUs (AMD EPYC).", "r²SCAN+U single point with Berry-phase polarisation, 55 runs (36 atoms, 45 k-points, spin-polarised): 24 to 93 s each on 16 vCPUs, summing to 40 min.", "HSE06 single point (36 atoms, 9 k-points, spin-polarised): 88 s on 16 vCPUs (Intel Xeon).", "HSE06 DFPT permittivity and Born charges with their ground state (36 atoms, 9 k-points, further k-points of its own for the field's response, spin-polarised): 4.5 min on 32 vCPUs (AMD EPYC).", "PBEsol+U single point (36 atoms, 24 k-points, spin-polarised): 78 s on 4 vCPUs (Intel Xeon).", "PBEsol+U single point (36 atoms, 96 k-points, spin-polarised): 99 s on 16 vCPUs (Intel Xeon).", "PBEsol+U relaxation (36 atoms, 24 k-points, spin-polarised, 6 steps): 24 s on 16 vCPUs (AMD EPYC).", "PBEsol+U single point with band energies, 2 runs (36 atoms, 96 k-points, spin-polarised): 39 s (bands at 37 k-points) and 53 s (bands at 59 k-points) on 16 vCPUs (AMD EPYC).", "PBEsol+U DFPT Γ-point phonons, permittivity and Born charges with their ground state (36 atoms, 36 k-points, further k-points of its own for the field's response, spin-polarised): 15 min on 16 vCPUs (Intel Xeon).", "Together these used 24 vCPU-hours."]}}